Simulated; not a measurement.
{"formula": "KNbOI4", "space_group": "C2", "property": "Bader charges", "method": {"name": "r²SCAN+rVV10, with Bader's analysis of the density", "program": "our DFT code", "known_error": "In our tests on over 100 crystals, our DFT code's and VASP's mean charges of an element differed by 0.01 e in the median, and by about 0.3 e at most, in perchlorates, where our DFT code's match a calculation with all the electrons."}, "notes": ["A Bader charge is not an oxidation state: in a salt it's usually smaller, and in an alloy it also counts how the atoms share the space.", "Our own script averages the atoms' charges, and gives any maximum of the density on a bond between two like atoms of a non-metal or metalloid to those atoms.", "The values leave out spin–orbit coupling."], "caution": "The crystal's structure or ground state is in some doubt; see the notes after the results.", "values": {"mean_charges_e": {"K": 0.82, "Nb": 2.19, "O": -1.04, "I": -0.49}, "mean_basin_volumes_Å3": {"K": 21.3, "Nb": 12.7, "O": 15.4, "I": 45.1}}, "structure": {"cell": {"a": 14.484, "b": 4.079, "c": 8.121, "beta": 106.6}, "sites": [["K", "2a", 0, 0, 0], ["Nb", "2b", 0, 0.5727, 0.5], ["O", "2b", 0, 0.004, 0.5], ["I", "4c", 0.1411, 0.4973, 0.332], ["I", "4c", 0.1442, 0.4984, 0.8108]], "relaxed_in": "r²SCAN+rVV10", "starting_structure": "a calculated one, made by putting other elements into a structure from the Materials Project or the Crystallography Open Database and relaxing it with the learned potential PET-OMat"}, "ground_state": {"method": "r²SCAN+rVV10", "program": "our DFT code", "energy_above_hull_meV_per_atom": 11, "magnetic_order": "none"}, "notes_on_the_results": {"notes": ["The remaining notes are on the crystal's structure and ground state.", "At its size, the gap in r²SCAN+rVV10 is typically 20 to 40% too narrow, by our tests, and can be under half the real one."]}, "run_times": {"this_property": ["Our DFT code, r²SCAN+rVV10 single point with Bader charges (7 atoms, 200 k-points): 67 s on 4 vCPUs (Intel Xeon)."]}}